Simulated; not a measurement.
{"formula": "Zr2Mo", "space_group": "C2/m", "property": "plasma frequency and Fermi velocity", "method": {"name": "r²SCAN", "program": "The DFT code and BoltzTraP2 26.3.1", "known_error": "In our tests on 28 metals, its plasma frequencies missed the measured ones by 13% in the median and were mostly too high, most of all in the magnets Fe and FeSn, at 1.7 and 2.6 times the measured."}, "notes": ["BoltzTraP2 interpolated the bands from 2414 irreducible k-points. The sums over the Fermi surface are at 300 K, without spin–orbit coupling. The plasma frequency is Drude's, unscreened. All electrons are taken to have one mean free path λ, which isn't calculated. Correlations that make electrons heavier are left out.", "These are the figures of the magnetic order that is given, and can change much with that order."], "caution": "The crystal's structure or ground state is in some doubt; see the notes after the results.", "structure": {"cell": {"a": 4.792, "b": 4.804, "c": 5.762, "beta": 112.27}, "sites": [["Zr", "4i", 0.3457, 0, 0.7066], ["Mo", "2a", 0, 0, 0]], "relaxed_in": "r²SCAN", "starting_structure": "a calculated one from the Alexandria database"}, "values": {"plasma_frequency_eV": 4.42, "rms_fermi_velocity_1e5_m_per_s": 3.76, "resistivity_times_mean_free_path_1e-16_ohm_m2": 10.3, "lowest_plasma_frequency_eV": 3.48, "highest_plasma_frequency_eV": 4.85, "resistivity_times_mean_free_path_along_best_axis_1e-16_ohm_m2": 8.56, "resistivity_times_mean_free_path_along_worst_axis_1e-16_ohm_m2": 16.9, "spin_polarisation_of_current_percent": 28}, "ground_state": {"method": "r²SCAN", "program": "dft", "energy_above_hull_meV_per_atom": 101, "magnetic_order": "ferromagnetic"}, "notes_on_the_results": {"notes": ["The plasma frequency is 4.85 eV along a, 4.79 along b and 3.48 normal to the ab plane, with a root mean square of 4.42.", "The resistivity times λ is 8.56 × 10⁻¹⁶ Ω m² along b, 8.56 along a and 16.9 normal to the ab plane, with a harmonic mean of 10.3.", "The mean plasma frequency is 3.54 eV for the majority spin and 2.64 eV for the minority spin, which add in squares. In these sums the two spins have 0.57 and 0.51 states per eV and atom, with root-mean-square velocities of 4.16 and 3.27 × 10⁵ m/s. With one relaxation time, the current's spin polarisation is 28%, in favour of the majority spin.", "The remaining notes are on the crystal's structure and ground state.", "DFT often gives a metal weak moments that the real one lacks, so this one's may not be real."]}, "run_times": {"this_property": ["r²SCAN single point with band energies, 6 runs (3 atoms, 3,600 k-points, spin-polarised): from 12 s (bands at 320 k-points) to 37 s (bands at 1,025 k-points) on 16 vCPUs, summing to 2.3 min.", "BoltzTraP2, band interpolation and Boltzmann transport, 3 runs (3 atoms, 10 bands): from 7 s (320 irreducible k-points) to 32 s (2,414 irreducible k-points) on 4 vCPUs (AMD EPYC), summing to 51 s.", "Together these used 40 vCPU-minutes."]}}